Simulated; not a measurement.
{"formula": "ZrTe0.481Se1.519", "space_group": "P-3m1", "property": "random alloy", "of": {"alloy": "Zr(Te1-xSex)2", "x": 0.759}, "method": {"name": "r²SCAN+rVV10 on a special quasirandom cell of 81 atoms, at 0 K and without the entropy of mixing; the gap is HSE06's without spin–orbit coupling, self-consistent on one k-point, plus what a dense mesh adds in the end members, and with degenerate band edges averaged", "program": "The DFT code, and icet 4.0 for the arrangement"}, "notes": ["Those differ slightly, which adds to the error of any difference between the runs, and can by itself fail a check.", "The distances are means over each shared site's 3 nearest atoms.", "The formation energy is relative to ω-Zr (lower in r²SCAN+rVV10 than its usual form), trigonal Se and trigonal Te.", "Our list of phases has no other structure of this formula, so none was compared."], "values": {"band_gap_eV": 0.63, "band_gap_with_spin_orbit_eV": null, "gap_type": "indirect", "valence_top_at": "Γ", "conduction_bottom_at": "L", "least_direct_gap_at_the_points_calculated_eV": 1.47, "bowing_at_this_x_eV": null, "end_members_gaps_in_this_structure_eV": {"ZrSe2": 0.96}, "mixing_energy_meV_per_atom": 8.9, "interaction_parameter_eV_per_shared_site": 0.073, "formation_energy_eV_per_atom": -1.438, "density_g_per_cm3": 5.53, "volume_Å3_per_atom": 27.27, "volume_above_vegards_law_percent": 1.6, "mean_nearest_neighbour_distances_Å": {"Zr–Te": 2.9, "Zr–Se": 2.69}}, "structure": {"cell": {"a": 3.839, "c": 6.41}, "sites": [["Zr", "1a", 0, 0, 0], [{"Te": 0.241, "Se": 0.759}, "2d", "1/3", "2/3", 0.2519]], "relaxed_in": "r²SCAN+rVV10", "starting_structure": "one between the relaxed ZrTe2 and ZrSe2, both begun in the structure of ZrTe2, which is a calculated one from the Materials Project"}, "ground_state": {"method": "r²SCAN+rVV10", "program": "dft", "energy_above_hull_meV_per_atom": 9}, "notes_on_the_results": {"notes": ["The gap with spin–orbit coupling has no value, since the coupling may have inverted r²SCAN+rVV10's bands, whose gap is 0.37 eV without it. Taken as it stands, the coupling's change of −0.20 eV would give 0.43 eV.", "The bowing has no value, since ZrTe2 has no gap in this structure.", "The structure is the supercell's average, in ZrTe2's symmetry, and the atoms lie up to 0.25 Å from its sites. A learned potential took the relaxation's first steps, and DFT finished it."], "on_the_method": {"known_error": "In our tests on 27 semiconductors to which it gave under 1 eV, HSE06 missed the measured gap by 0.2 eV on average."}}, "run_times": {"this_property": ["r²SCAN+rVV10 single point, 8 runs (3 atoms): from 5 s (144 k-points, spin-polarised) to 8 s (450 k-points, spin-polarised, light settings) on 4 vCPUs, summing to 50 s.", "r²SCAN+rVV10 relaxation, 3 runs (3 atoms): from 7 s (576 k-points, 2 steps) to 19 s (450 k-points, 7 steps) on 4 vCPUs, summing to 35 s.", "r²SCAN+rVV10 relaxation, 2 runs (6 steps): 9 s (3 atoms, 2,890 k-points) and 1.9 min (81 atoms, 2×2×2 k-mesh) on 16 vCPUs (AMD EPYC).", "r²SCAN+rVV10 single point with band energies, 7 runs (3 atoms): from 4 s (27 k-points, bands at 4 k-points) to 11 s (576 k-points, bands at 943 k-points) on 4 vCPUs, summing to 53 s.", "r²SCAN+rVV10 single point with band energies (81 atoms, 1 k-point, bands at 7 k-points): 51 s on 16 vCPUs (AMD EPYC).", "r²SCAN+rVV10 single point with density of states (3 atoms, 1,944 k-points): 8 s on 4 vCPUs (AMD EPYC 9R45).", "r²SCAN+rVV10+SOC single point with density of states (3 atoms, 1,944 k-points): 8 s on 16 vCPUs (AMD EPYC).", "r²SCAN+rVV10+SOC single point with band energies, 2 runs (3 atoms): 7 s (27 k-points, bands at 4 k-points) and 45 s (1,944 k-points, bands at 9 k-points) on 4 vCPUs.", "r²SCAN+rVV10+SOC single point with band energies (81 atoms, 1 k-point, bands at 2 k-points): 1.9 min on 16 vCPUs (AMD EPYC).", "The learned potential PET-MAD, first guess at the structure, which DFT may not use (3 atoms): 15 s on 4 vCPUs (AMD EPYC).", "The learned potential PET-MAD, relaxations of the shaken end members, with the choice of their supercell (81 atoms): 50 s on 4 vCPUs (AMD EPYC).", "HSE06 single point with band energies (3 atoms, 196 k-points, bands at 4 k-points): 28 s on 16 vCPUs (AMD EPYC).", "HSE06 single point with band energies, 2 runs (3 atoms, bands at 4 k-points): 12 s (240 k-points) and 12 s (27 k-points) on 16 vCPUs (AMD EPYC).", "icet and the learned potential PET-MAD, search for a special quasirandom structure, and its relaxation to start DFT from (81 atoms): 35 s on 4 vCPUs (Intel Xeon).", "HSE06 single point with unfolded bands (81 atoms, 1 k-point, bands at 3 k-points): 31 min on 32 vCPUs (AMD EPYC).", "Together these used 18 vCPU-hours.", "Of these, the runs added for a random alloy's supercell (methods run: r²SCAN+rVV10, a learned potential, HSE06, r²SCAN+rVV10+SOC) used 18 vCPU-hours.", "A calculation may also rest on runs that weren't added for it.", "Its runs, timed or not, include those on its pure end members."]}}